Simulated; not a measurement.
{"formula": "Pd2As2O7", "space_group": "C2/m", "property": "refractive index and optical absorption", "method": {"name": "r²SCAN by independent particles, moved to HSE06's gap, without excitons, local fields, phonons or spin–orbit coupling", "program": "dft", "known_error": "In our tests on 54 crystals with direct gaps over 1.2 eV, it missed the refractive index measured below the gap by 3% on average, while Abbe numbers were about a quarter too high, and absorption near the edge was often only half the measured."}, "notes": ["If this gap lies between the filled and the empty d levels of Pd, excitations within that shell can absorb light far below it.", "The onsets share the error of HSE06's gap. We have no test on such crystals, and in our tests on nine compounds of Pd, Pt or Ir without moments, none an oxide, fluoride or chloride, HSE06 missed the measured gap by 0.3 eV on average, either way.", "Coordinates of k are in the reciprocal axes of the conventional cell."], "caution": "Some of these results are doubtful; see the notes after them.", "values": {"refractive_index_at_long_wavelengths": 2.04, "electronic_permittivity": 4.14, "refractive_index_at_589_nm": 2.14, "refractive_index_at_589_nm_by_polarisation": {"at 28° from c": 1.87, "at 53° from a": 2.26, "along b": 2.27}, "birefringence_at_long_wavelengths": 0.325, "birefringence_at_589_nm": 0.396, "abbe_number": null, "onset_of_direct_absorption_at_1_per_μm_eV": 2.93, "onset_above_band_gap_eV": 0.29, "onset_of_direct_absorption_at_10_per_μm_eV": 3.14, "direct_absorption_at_589_nm_per_μm": 0, "efficiency_of_an_ideal_solar_cell_0.5_μm_thick_by_direct_absorption_percent": 5.7}, "structure": {"cell": {"a": 8.727, "b": 8.612, "c": 4.568, "beta": 114.94}, "sites": [["Pd", "4g", 0, 0.3167, 0], ["As", "4i", 0.1735, 0, 0.4118], ["O", "2c", 0, 0, 0.5], ["O", "4i", 0.3447, 0, 0.7783], ["O", "8j", 0.1795, 0.1599, 0.2104]], "relaxed_in": "r²SCAN", "starting_structure": "a calculated one from the Alexandria database"}, "ground_state": {"method": "r²SCAN", "program": "dft", "energy_above_hull_meV_per_atom": 105, "magnetic_order": "none"}, "notes_on_the_results": {"notes": ["Every transition is moved up by 1.60 eV, which makes the least direct gap 2.64 eV, as in HSE06. That is also its band gap.", "The transition across r²SCAN's least direct gap, at the zone-boundary point k = (1, 0, −0.5), is forbidden or nearly so: its Kane energy 2|p|²/m is under 0.01 eV. No transition at that point up to 3.0 eV higher has a mean Kane energy of 1 eV.", "The polarisations' onsets lie close together: their spread, from where one reaches 1 per μm to where all do, is 0.07 eV.", "Up to 10 eV, the mean ε₂, smoothed by 0.1 eV, has peaks of 2.6 at 3.8 eV, 4.0 at 7.7 eV and 3.0 at 9.6 eV.", "The mean index rises by 0.1160 from 656 to 486 nm, for an Abbe number of 9.9, which doesn't count, since the crystal absorbs at or near those wavelengths.", "Sunlight (AM1.5G) offers 4.6 mA/cm² above the band gap of 2.64 eV, of which a film 500 nm thick on a mirror, with no reflection at its front, absorbs 2.7. With only the radiative loss of a perfect absorber with that gap, a film's efficiency would be 5.7%. That is as uncertain as the absorption near the edge.", "The shift exceeds the gap that it corrects, so the strength of the absorption near the edge is uncertain.", "The remaining notes are on the crystal's structure and ground state.", "Another structure of this formula, one built by analogy with a form of Pd₂P₂O₇, in space group C2/c, lies 52 meV per atom below the crystal.", "In our tests on compounds of Rh, Ir, Pd, Pt or Au with oxygen or a halogen, so narrow a gap in r²SCAN was typically 45 to 65% narrower than HSE06's, which may itself be too wide."]}, "run_times": {"this_property": ["HSE06 single point with band energies (11 atoms, 126 k-points, bands at 6 k-points): 23 s on 16 vCPUs (AMD EPYC).", "r²SCAN single point with independent-particle optics (11 atoms, 120 k-points, 60-point k-mesh for the optics, 98 bands, k·p interpolation between the k-points): 35 s on 4 vCPUs (AMD EPYC).", "r²SCAN single point with independent-particle optics (11 atoms, 120 k-points, 1 k-point for the optics, 25 empty bands): 12 s on 4 vCPUs (AMD EPYC).", "Together these used 9.3 vCPU-minutes."]}}